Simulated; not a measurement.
{"formula": "NiCN2", "space_group": "P6_3/mmc", "property": "infrared spectrum", "method": {"name": "r²SCAN, from the harmonic vibrations at Γ and the Born charges, with those charges from Berry phases, and with the electronic permittivity in HSE06", "program": "dft", "known_error": "In our tests of r²SCAN on 200 measured infrared and Raman lines of 41 crystals, half of the frequencies were within 1.6% and nine in ten within 7%, soft ones worst, but no intensity was compared with a measurement; none of those tests was on a magnet."}, "notes": ["In our tests HSE06's electronic permittivity was 5% below the measured one in MnO, and 7 to 25% below PBEsol+U's in four oxides.", "By symmetry, the optical modes are A1g + E1g + 2E2g, seen in Raman spectra alone; 2A2u + 2E1u, seen in infrared spectra alone; and 2B1g + 2B2u + 2E2u, seen in neither.", "Only a few kinds of bond are examined in naming a mode's motion, so it may also stretch others.", "The lines are at their harmonic, transverse frequencies. Stability away from Γ wasn't calculated. Intensities are areas, averaged over directions and for a mole of the formula as it's written. A relative one has the largest as 100, and is null where symmetry forbids the line. Brackets give the direction of the field that is absorbed. Only the main shares of the kinetic energy are given.", "The remaining notes are on the crystal's structure and ground state.", "A non-collinear magnetic order, of which none was calculated, may be lower.", "r²SCAN can choose the wrong magnetic order, or give one to a crystal that really has none."], "caution": "The crystal's structure or ground state is in some doubt; see the notes after the results.", "values": {"infrared_active_lines": 4, "strongest_line_cm-1": 2029, "its_intensity_km_per_mol": 5498, "total_intensity_km_per_mol": 6468, "highest_polar_longitudinal_frequency_cm-1": 2218, "lines": [{"frequency_cm-1": 57, "symmetry": "E2u", "relative_intensity": null, "raman_active": false, "kinetic_energy": "Ni 70%, N 30%"}, {"frequency_cm-1": 247, "symmetry": "E2g", "relative_intensity": null, "raman_active": true, "kinetic_energy": "N 61%, C 39%", "motion": "shifts CN₂ groups"}, {"frequency_cm-1": 252, "symmetry": "B2u", "relative_intensity": null, "raman_active": false, "kinetic_energy": "Ni 100%"}, {"frequency_cm-1": 279, "symmetry": "E1g", "relative_intensity": null, "raman_active": true, "kinetic_energy": "N 100%", "motion": "turns CN₂ groups"}, {"frequency_cm-1": 286, "symmetry": "E1u (⊥ c)", "relative_intensity": 5, "raman_active": false, "kinetic_energy": "Ni 40%, N 32%, C 29%", "motion": "shifts CN₂ groups"}, {"frequency_cm-1": 308, "symmetry": "A2u (∥ c)", "relative_intensity": 12, "raman_active": false, "kinetic_energy": "N 46%, Ni 40%", "motion": "shifts CN₂ groups"}, {"frequency_cm-1": 330, "symmetry": "E2u", "relative_intensity": null, "raman_active": false, "kinetic_energy": "N 70%, Ni 30%", "motion": "turns CN₂ groups"}, {"frequency_cm-1": 379, "symmetry": "B1g", "relative_intensity": null, "raman_active": false, "kinetic_energy": "N 71%, C 29%", "motion": "shifts CN₂ groups"}, {"frequency_cm-1": 645, "symmetry": "E2g", "relative_intensity": null, "raman_active": true, "kinetic_energy": "C 61%, N 39%", "motion": "bends CN₂ groups"}, {"frequency_cm-1": 651, "symmetry": "E1u (⊥ c)", "relative_intensity": 1, "raman_active": false, "kinetic_energy": "C 59%, N 40%", "motion": "bends CN₂ groups"}, {"frequency_cm-1": 1293, "symmetry": "B2u", "relative_intensity": null, "raman_active": false, "kinetic_energy": "N 100%", "motion": "stretches C–N symmetrically"}, {"frequency_cm-1": 1314, "symmetry": "A1g", "relative_intensity": null, "raman_active": true, "kinetic_energy": "N 100%", "motion": "stretches C–N symmetrically"}, {"frequency_cm-1": 2029, "symmetry": "A2u (∥ c)", "relative_intensity": 100, "raman_active": false, "kinetic_energy": "C 74%, N 26%", "motion": "stretches C–N antisymmetrically"}, {"frequency_cm-1": 2141, "symmetry": "B1g", "relative_intensity": null, "raman_active": false, "kinetic_energy": "C 71%, N 29%", "motion": "stretches C–N antisymmetrically"}]}, "structure": {"cell": {"a": 3.13, "c": 9.236}, "sites": [["Ni", "2a", 0, 0, 0], ["C", "2c", "1/3", "2/3", 0.25], ["N", "4f", "1/3", "2/3", 0.1172]], "relaxed_in": "r²SCAN", "starting_structure": "a measured one from the Crystallography Open Database"}, "ground_state": {"method": "r²SCAN", "program": "dft", "energy_above_hull_meV_per_atom": 48, "magnetic_order": "antiferromagnetic"}, "notes_on_the_results": {"notes": ["The Born charges, as means over directions and each element's atoms, are 2.34 for Ni, 1.86 for C and −2.10 for N. A line's dipole needn't follow from the mean Born charges, since their principal values run from 1.84 to 3.35 for Ni, from −0.22 to 6.01 for C and from −4.68 to −0.81 for N.", "The remaining notes are on the crystal's structure and ground state.", "Without a U, the gap in r²SCAN of a compound with moments on an open d shell can be several times too narrow."]}, "run_times": {"this_property": ["r²SCAN finite-difference Γ-point phonons with their ground state (8 atoms, 243 k-points, spin-polarised): 38 s on 16 vCPUs (AMD EPYC).", "r²SCAN single point with Berry-phase polarisation, 5 runs (8 atoms, 324 k-points, spin-polarised): 8 to 18 s each on 4 vCPUs (AMD EPYC), summing to 71 s.", "r²SCAN single point with Berry-phase polarisation (8 atoms, 324 k-points, spin-polarised): 10 s on 16 vCPUs (AMD EPYC).", "HSE06 single point (8 atoms, 72 k-points, spin-polarised): 10 s on 16 vCPUs (AMD EPYC).", "HSE06 DFPT permittivity and Born charges with their ground state (8 atoms, 72 k-points, further k-points of its own for the field's response, spin-polarised): 64 s on 16 vCPUs (AMD EPYC).", "Together these used 37 vCPU-minutes."]}}